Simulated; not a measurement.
{"formula": "SrAu2Zn2", "space_group": "I4/mmm", "property": "orbital make-up of the electronic states", "method": {"name": "r²SCAN, with Löwdin's projections of the states", "program": "our DFT code", "known_error": "In our tests on 61 crystals, our DFT code and VASP agreed within 0.05 eV on a centre and 1 point on a share nine times in ten, but another choice of orbitals often changes a share by 10 to 60% of itself, and typically moves a centre by 0.1 eV, or by 0.3 for an early metal's d and 0.7 for a metal's p."}, "notes": ["Our DFT code projects the states on free atoms' orbitals, made orthogonal by Löwdin's method, and our own script averages over energy, so counts and shares are approximate.", "A shell's centre is the mean energy of the middle 80% of its filled states, over all its element's atoms, and its marks are the means around their 10% and 90% points. Its count includes its share of the bonds, so a formally empty shell has one too.", "In our tests against measurement (in arXiv:1505.05245 and arXiv:2007.11150), r²SCAN put the d states of Zn and Cd 1.6 to 3.2 eV too high.", "Energies are from the Fermi level, and states are counted down to −12 eV, or −17 for Zn 3d. A shell may have gaps between its marks, so its centre is a mean and needn't be a level. Weight in a distant band can pull a mark far out, and the centre too.", "Densities of states are of both spins, and are converged to about 5%, except beside narrow peaks and in dips. Those at the Fermi level are averaged over about 0.1 eV, so beside a steep edge they take in its tail.", "The empty d shell of Sr is projected on for the shares, and not for the counts.", "The d shell of Sr is wide enough to take in part of the neighbours' states, so its weight at the Fermi level can be too high.", "These states are calculated without spin–orbit coupling, which would split Au 5d."], "caution": "Some of these results are doubtful; see the notes after them.", "values": {"filled_shells": {"Au 5d": {"electrons_per_atom": 9.8, "centre_eV": -4.87, "lower_mark_eV": -6.3, "upper_mark_eV": -3.9}, "Zn 3d": {"electrons_per_atom": 10.0, "centre_eV": -7.52, "lower_mark_eV": -7.8, "upper_mark_eV": -6.7}}, "states_at_the_fermi_level_per_eV_per_atom": 0.4, "mean_states_per_eV_per_atom_in_ranges_from_the_fermi_level": {"−1.5 to 0 eV": 0.31, "−0.3 to 0 eV": 0.38, "0 to 0.3 eV": 0.4, "0 to 1.5 eV": 0.44}, "shares_at_the_fermi_level_percent": {"Sr 4d": 31, "Au 5d": 5, "the rest": 63}, "states_at_the_fermi_level_per_eV_per_atom_of_its_element": {"Sr 4d": 0.61, "Au 5d": 0.054, "Zn 3d": 0.004}}, "structure": {"cell": {"a": 4.269, "c": 11.708}, "sites": [["Sr", "2a", 0, 0, 0], ["Au", "4e", 0, 0, 0.3794], ["Zn", "4d", 0, 0.5, 0.25]], "relaxed_in": "r²SCAN", "starting_structure": "a calculated one from the Open Quantum Materials Database"}, "ground_state": {"method": "r²SCAN", "program": "our DFT code", "energy_above_hull_meV_per_atom": 0, "magnetic_order": "none"}, "notes_on_the_results": {"notes": ["Within 1.5 eV of the Fermi level the density of states, per eV and atom and averaged over about 0.1 eV, is highest (0.49) at +0.95 eV. Within 1.5 eV of the Fermi level it is lowest (0.21) at −1.40 eV.", "The rest of the states lies in shells that aren't named, such as most elements' outer s, or in no orbital, as between the atoms. At the Fermi level it is so large that the named shells are a poor description. Most metals' empty p shells aren't projected on, so their neighbours' counts and shares take in part of that weight."]}, "run_times": {"this_property": ["Our DFT code, r²SCAN single point with density of states, 2 runs (5 atoms, 9×9×9 k-mesh, 16×16×16 k-mesh for the density of states): 29 to 33 s each on 4 vCPUs (AMD EPYC).", "Of these, the runs added for the analysis of the shells (methods run: r²SCAN) used 1.9 vCPU-minutes.", "Of these, the runs added for the analysis of the Fermi level (methods run: r²SCAN) used 2.2 vCPU-minutes.", "A calculation may also rest on runs that weren't added for it."]}}